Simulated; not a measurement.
{"material": "amorphous SiO₂/largely crystalline HfO₂ with an oxide layer of 75% Yb and 25% Ta", "family": "dipole layers between amorphous silica and largely crystalline hafnia", "design": {"dopant": "Yb", "codopant": "Ta", "share": 25}, "added_cations_1e14_per_cm2": {"Ta": 1.81, "Yb": 5.44}, "method": "Learned potentials made this structure. NEP89 quenched the two films, and PET-MAD relaxed them, and then, with every mass set to 25 u, melted the middle of the stack at 5000 K, held it at 3200 K for 4.5 ps, cooled it to 1400 K in 9 ps and then to 100 K, and relaxed it. r²SCAN in VASP at 420 eV (PAW, Γ point, dipole correction) then relaxed it for up to 12 steps, towards 0.12 eV/Å. Atoms tagged 0 stayed where the potentials put them, and those tagged 2 moved as one body. A threshold shift is the vacuum step of a blank, which is the same stack with a layer of HfO₂, less this stack's. The learned potential is poor for open 4f shells, so it melted Lu in place of Yb, and only the DFT relaxation tells the two apart. There Yb is trivalent, with its 4f electrons held in the core, so their levels are left out of the gap. Our DFT code has no PAW file of Eu, Gd or Yb with 4f in the core, so VASP calculated these cells. The undoped ones are our DFT code's.", "check_against_measurements": "This method missed its check: for six elements, differences between mean shifts were 0.32 V off, where 0.25 was allowed and predicting no change gives 0.44. That supports a large change's direction, and not its size. The other quantities are unchecked. No measured shift was compared for Yb.", "limits": "There is no silicon channel, gate metal or fixed charge, and the layer was put at the interface by hand. The potentials have no explicit long-range electrostatics. PET-MAD's energies favour large dipoles more than r²SCAN's do, so it probably exaggerates differences between layers. The slab's free faces can set its gap. The melt's height is fixed by an assumed volume for each oxide, which the added thickness mostly repeats.", "note": "This is one small glass. Its step scatters from glass to glass by 0.6 to 1.2 V, depending on the layer, so only the mean of many is a prediction. A state's shares are of its weight inside VASP's PAW spheres, and another division would give other shares.", "zero_of_the_shifts": "The blank only adds HfO₂ to HfO₂, which should shift nothing, yet its vacuum step lies 0.26 ± 0.05 V from that of the stack with no layer, for an unknown cause. So the zero of these shifts is unsure by about that much, and those from the blank were mostly more negative than the measured ones.", "threshold_shift_of_all_cells_V": {"mean": 0.003, "standard_error": 0.075, "cells": 128, "mean_from_the_stack_with_no_layer": 0.268}, "r2SCAN": {"vacuum_step_hafnia_less_silica_eV": -1.741, "slab_gap_eV": 3.323, "highest_filled_state_shares": {"O": 0.95, "Si": 0.01, "Hf": 0.01, "Yb": 0.03, "Ta": 0.0}, "lowest_empty_state_shares": {"O": 0.16, "Si": 0.0, "Hf": 0.11, "Yb": 0.02, "Ta": 0.71}, "threshold_shift_V": 0.765, "largest_force_left_eV_per_angstrom": 0.555, "dopants": {"Ta": {"effective_coordination_number": 5.41, "oxygen_bond_angstrom": 1.967, "share_of_its_oxygens_on_Si": 0.08, "share_of_its_oxygens_on_Hf": 0.83}, "Yb": {"effective_coordination_number": 5.03, "oxygen_bond_angstrom": 2.166, "share_of_its_oxygens_on_Si": 0.39, "share_of_its_oxygens_on_Hf": 0.68}}, "Si_O_Si_bridges": 41, "oxygens_on_one_Si": 14, "O_O_bonds": 0}, "structure_from_the_learned_potentials": {"cell_angstrom": [10.5, 10.5, 29.0], "elements": "O O O O O O Si O Si Si Si O O O O O Si Si Si O O O O O O Si Si Si O O O Si O O O O Si O O O O Si O O O O Si Si O O Si Si O O Si O O O O O Si Si Si Si O O O Si O O O Si O O Hf O O Hf O Hf O O O Hf O Hf O O O O Hf O Hf Hf Hf Hf O O O O O O Hf O O O Hf O Hf O O O O Hf O O Hf Hf O O O Hf O O Hf O Hf O O O Hf Hf O O O Hf Hf O O O O Hf O O Yb O O Ta Yb Yb O Yb O O O O O O O O Yb Ta O O Yb O", "tags": "1011100110110100010100100110001000010111100100001000111100111110010101012111221222212211122121112112112221111211222212122112211221112212211122211111111111111111111111", "positions_angstrom": [[7.955, 2.602, 9.733], [5.072, 6.774, 6.355], [6.44, 5.452, 8.874], [7.442, 4.654, 11.23], [1.09, 8.36, 11.816], [7.881, 7.636, 6.018], [1.552, 8.604, 6.361], [4.927, 6.857, 10.032], [4.833, 5.353, 9.301], [4.148, 9.952, 6.193], [7.709, 9.385, 10.82], [5.266, 5.417, 12.604], [2.979, 3.093, 6.263], [1.625, 2.377, 14.751], [3.766, 5.393, 8.085], [9.77, 1.144, 8.45], [4.413, 2.364, 6.494], [4.92, 8.166, 15.044], [8.202, 1.289, 8.854], [4.569, 7.856, 13.462], [1.189, 4.68, 7.844], [5.832, 3.13, 6.186], [9.13, 9.234, 11.602], [2.469, 7.542, 7.225], [9.342, 5.638, 5.297], [10.076, 5.669, 14.029], [5.026, 0.804, 15.133], [9.357, 4.074, 5.744], [6.7, 7.83, 8.21], [0.802, 9.751, 7.224], [1.046, 6.437, 9.941], [0.252, 5.694, 8.705], [4.373, 0.968, 5.646], [9.897, 6.681, 7.705], [2.63, 5.498, 5.762], [7.422, 7.752, 10.593], [3.447, 0.871, 8.647], [6.312, 4.758, 16.522], [0.524, 9.907, 9.84], [5.936, 2.74, 12.229], [9.757, 3.168, 11.512], [7.42, 2.819, 6.466], [1.883, 1.278, 8.464], [4.786, 4.179, 10.389], [0.444, 3.66, 5.656], [4.423, 2.023, 8.082], [1.805, 4.212, 6.388], [0.62, 0.262, 8.464], [6.607, 9.777, 11.923], [3.784, 10.035, 7.786], [9.432, 7.019, 6.165], [6.34, 7.835, 6.632], [4.396, 0.958, 13.706], [9.571, 4.856, 9.514], [6.486, 6.976, 9.514], [0.124, 6.025, 12.49], [8.34, 2.939, 5.058], [7.462, 1.465, 7.399], [2.77, 6.362, 11.971], [3.852, 0.675, 10.19], [3.974, 6.318, 13.064], [8.735, 3.856, 10.504], [1.237, 6.77, 11.547], [3.541, 6.37, 6.81], [8.438, 3.956, 7.142], [7.692, 10.412, 9.577], [2.795, 9.296, 5.488], [5.9, 4.204, 11.648], [5.598, 9.187, 6.068], [3.39, 5.86, 14.481], [0.24, 7.899, 5.621], [0.249, 9.697, 11.431], [7.718, 2.985, 21.924], [2.544, 4.462, 16.469], [2.288, 6.387, 19.769], [8.802, 8.252, 20.244], [7.717, 9.986, 21.925], [3.879, 1.232, 22.421], [8.655, 6.497, 14.355], [1.214, 6.481, 23.516], [7.762, 1.234, 23.881], [10.246, 6.483, 22.122], [10.245, 2.982, 22.124], [7.351, 6.58, 19.897], [2.509, 4.731, 23.892], [1.214, 2.981, 23.517], [8.77, 10.038, 18.438], [3.627, 1.15, 20.251], [9.015, 3.003, 18.427], [7.761, 4.733, 23.879], [6.468, 2.98, 23.511], [6.206, 8.282, 20.071], [9.131, 4.732, 22.409], [10.128, 1.108, 18.456], [2.318, 6.364, 16.108], [7.373, 9.97, 19.87], [0.068, 1.231, 23.937], [3.634, 4.826, 20.294], [8.139, 9.689, 14.497], [5.322, 1.23, 23.942], [5.385, 9.702, 15.333], [0.755, 9.888, 18.095], [1.214, 9.98, 23.517], [0.067, 4.732, 23.938], [2.468, 6.485, 21.935], [1.034, 1.158, 19.928], [9.972, 4.88, 18.46], [6.398, 4.694, 19.804], [7.781, 10.129, 16.336], [10.244, 9.981, 22.126], [9.023, 1.195, 16.536], [8.868, 1.348, 20.243], [4.992, 9.981, 22.129], [6.468, 6.48, 23.51], [2.509, 1.234, 23.894], [5.321, 8.23, 23.942], [2.169, 9.957, 19.778], [9.132, 1.232, 22.409], [1.064, 8.142, 19.946], [2.466, 2.986, 21.934], [7.719, 6.485, 21.924], [4.76, 8.245, 18.5], [6.237, 6.748, 18.07], [2.509, 8.234, 23.891], [3.881, 8.231, 22.42], [8.837, 4.656, 20.262], [7.756, 6.422, 16.411], [5.321, 4.731, 23.942], [7.76, 8.233, 23.879], [6.416, 1.288, 20.102], [10.061, 8.273, 18.494], [5.138, 4.726, 18.186], [0.067, 8.23, 23.939], [4.992, 2.981, 22.129], [6.46, 1.39, 15.687], [6.468, 9.98, 23.511], [9.132, 8.231, 22.409], [3.64, 6.353, 18.175], [8.776, 6.482, 18.481], [6.506, 2.805, 18.193], [4.993, 6.48, 22.128], [3.879, 4.731, 22.421], [2.466, 9.987, 21.935], [0.69, 6.339, 15.037], [4.877, 1.176, 18.472], [0.474, 0.457, 12.356], [6.217, 9.874, 18.031], [7.576, 2.912, 19.832], [7.559, 8.139, 13.414], [7.782, 3.051, 16.407], [9.029, 4.841, 16.619], [2.37, 2.959, 19.801], [9.843, 4.088, 14.176], [8.669, 8.237, 16.751], [3.82, 7.885, 16.191], [0.855, 6.602, 17.858], [3.851, 3.107, 18.163], [6.369, 7.423, 15.187], [3.572, 9.878, 18.326], [1.076, 4.709, 19.642], [0.095, 2.35, 13.161], [2.434, 2.63, 16.329], [1.123, 2.387, 17.639], [3.61, 8.12, 20.203], [5.128, 0.895, 11.792], [3.931, 1.336, 16.267]]}, "structure_after_r2SCAN": {"cell_angstrom": [10.5, 10.5, 29.0], "elements": "O O O O O O Si O Si Si Si O O O O O Si Si Si O O O O O O Si Si Si O O O Si O O O O Si O O O O Si O O O O Si Si O O Si Si O O Si O O O O O Si Si Si Si O O O Si O O O Si O O Hf O O Hf O Hf O O O Hf O Hf O O O O Hf O Hf Hf Hf Hf O O O O O O Hf O O O Hf O Hf O O O O Hf O O Hf Hf O O O Hf O O Hf O Hf O O O Hf Hf O O O Hf Hf O O O O Hf O O Yb O O Ta Yb Yb O Yb O O O O O O O O Yb Ta O O Yb O", "tags": "1011100110110100010100100110001000010111100100001000111100111110010101012111221222212211122121112112112221111211222212122112211221112212211122211111111111111111111111", "positions_angstrom": [[7.932, 2.614, 9.695], [5.072, 6.774, 6.355], [6.479, 5.39, 8.771], [7.468, 4.583, 11.223], [1.281, 8.307, 11.77], [7.881, 7.636, 6.018], [1.552, 8.604, 6.361], [5.02, 6.747, 10.056], [4.882, 5.279, 9.253], [4.148, 9.952, 6.193], [7.834, 9.258, 10.775], [5.282, 5.173, 12.535], [2.979, 3.093, 6.263], [1.952, 1.908, 14.46], [3.766, 5.393, 8.085], [9.77, 1.144, 8.45], [4.413, 2.364, 6.494], [4.987, 7.686, 14.927], [8.202, 1.289, 8.854], [4.482, 7.51, 13.387], [1.189, 4.68, 7.844], [5.832, 3.13, 6.186], [9.28, 9.079, 11.469], [2.469, 7.542, 7.225], [9.342, 5.638, 5.297], [10.284, 5.506, 13.918], [5.102, 0.29, 14.952], [9.357, 4.074, 5.744], [6.7, 7.83, 8.21], [0.802, 9.751, 7.224], [1.076, 6.446, 9.881], [0.252, 5.694, 8.705], [4.373, 0.968, 5.646], [9.897, 6.681, 7.705], [2.63, 5.498, 5.762], [7.565, 7.597, 10.524], [3.447, 0.871, 8.647], [6.334, 4.168, 16.321], [0.602, 9.848, 9.79], [5.985, 2.539, 12.104], [9.83, 3.104, 11.385], [7.42, 2.819, 6.466], [1.883, 1.278, 8.464], [4.852, 4.05, 10.28], [0.444, 3.66, 5.656], [4.423, 2.023, 8.082], [1.805, 4.212, 6.388], [0.62, 0.262, 8.464], [6.712, 9.515, 11.885], [3.784, 10.035, 7.786], [9.432, 7.019, 6.165], [6.34, 7.835, 6.632], [4.499, 0.478, 13.521], [9.559, 4.877, 9.501], [6.555, 6.887, 9.465], [0.105, 6.046, 12.373], [8.34, 2.939, 5.058], [7.462, 1.465, 7.399], [2.752, 6.079, 11.876], [3.834, 0.63, 10.183], [3.94, 5.987, 12.98], [8.762, 3.828, 10.457], [1.293, 6.717, 11.476], [3.541, 6.37, 6.81], [8.438, 3.956, 7.142], [7.716, 10.413, 9.628], [2.795, 9.296, 5.488], [5.938, 4.017, 11.554], [5.598, 9.187, 6.068], [3.373, 5.399, 14.358], [0.24, 7.899, 5.621], [0.362, 9.589, 11.37], [7.662, 2.357, 21.667], [2.353, 3.981, 16.301], [2.241, 5.769, 19.544], [8.759, 7.614, 20.004], [7.661, 9.358, 21.668], [3.823, 0.603, 22.165], [8.705, 5.99, 14.227], [1.158, 5.852, 23.26], [7.705, 0.605, 23.625], [10.19, 5.854, 21.866], [10.189, 2.354, 21.868], [7.318, 5.98, 19.653], [2.452, 4.103, 23.636], [1.158, 2.352, 23.26], [8.766, 9.422, 18.233], [3.584, 0.552, 20.018], [9.021, 2.397, 18.19], [7.705, 4.104, 23.623], [6.412, 2.351, 23.254], [6.18, 7.677, 19.844], [9.075, 4.103, 22.152], [10.121, 0.476, 18.201], [2.363, 5.905, 16.006], [7.345, 9.357, 19.626], [0.012, 0.602, 23.68], [3.586, 4.211, 20.057], [8.183, 9.037, 14.318], [5.266, 0.602, 23.686], [5.497, 9.202, 15.207], [0.731, 9.25, 17.883], [1.158, 9.351, 23.26], [0.011, 4.104, 23.682], [2.412, 5.856, 21.678], [1.002, 0.542, 19.687], [9.958, 4.279, 18.213], [6.376, 4.093, 19.567], [7.79, 9.512, 16.114], [10.188, 9.352, 21.869], [9.013, 0.576, 16.356], [8.844, 0.729, 19.997], [4.936, 9.352, 21.873], [6.412, 5.851, 23.254], [2.453, 0.606, 23.637], [5.265, 7.601, 23.685], [2.122, 9.34, 19.545], [9.075, 0.603, 22.153], [1.024, 7.535, 19.745], [2.41, 2.357, 21.677], [7.663, 5.856, 21.667], [4.733, 7.651, 18.292], [6.19, 6.135, 17.863], [2.453, 7.605, 23.634], [3.825, 7.602, 22.163], [8.815, 4.032, 20.02], [7.759, 5.819, 16.184], [5.265, 4.102, 23.685], [7.704, 7.604, 23.622], [6.396, 0.665, 19.871], [10.032, 7.654, 18.289], [5.148, 4.153, 17.964], [0.011, 7.601, 23.682], [4.936, 2.352, 21.873], [6.555, 0.86, 15.422], [6.412, 9.351, 23.255], [9.076, 7.602, 22.152], [3.6, 5.759, 17.958], [8.74, 5.844, 18.242], [6.484, 2.202, 17.964], [4.937, 5.851, 21.871], [3.823, 4.102, 22.164], [2.41, 9.358, 21.678], [0.773, 6.335, 14.929], [4.855, 0.566, 18.274], [0.556, 0.363, 12.277], [6.198, 9.282, 17.827], [7.574, 2.293, 19.59], [7.606, 7.544, 13.164], [7.805, 2.43, 16.24], [9.044, 4.237, 16.358], [2.321, 2.342, 19.553], [10.483, 3.918, 14.019], [8.614, 7.628, 16.586], [3.941, 7.373, 16.116], [0.832, 6.007, 17.7], [3.83, 2.556, 17.903], [6.389, 6.856, 14.958], [3.55, 9.274, 18.132], [1.041, 4.084, 19.401], [0.622, 2.365, 12.777], [2.51, 2.13, 16.151], [1.144, 1.702, 17.36], [3.567, 7.489, 19.973], [5.273, 0.646, 11.651], [4.029, 0.798, 16.094]]}, "run_times": ["melt and quench of 2 cells with the learned potential PET-MAD, 64 runs (166 atoms): 2,061 to 5,567 s each on 4 vCPUs (AMD EPYC, Intel Xeon).", "r²SCAN relaxation in VASP, 128 runs (166 atoms): 935 to 7,889 s each on 16 vCPUs (AMD EPYC, Intel Xeon).", "HSE06 single point in VASP, 4 runs (166 atoms): 1,552 to 1,945 s each on 16 vCPUs (AMD EPYC)."]}